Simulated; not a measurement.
{"formula": "La3MgAlS7", "space_group": "P6_3", "property": "band gap", "method": {"name": "HSE06, without phonons or spin–orbit coupling, but for the values that name the coupling", "program": "dft", "known_error": "In our tests on 150 semiconductors to which it gave 1 to 4 eV, HSE06 missed the measured gap by 0.3 eV on average, and was up to about 1 eV too narrow in ionic ones."}, "notes": ["HSE06's band edges were sought on its k-mesh, at points where the ground state's bands lie at or near their edges, and where its own levels pointed to a narrower gap. So a place that symmetry doesn't fix is usually taken from those bands, and is only rough.", "Coordinates of k are in the reciprocal axes of the conventional cell."], "structure": {"cell": {"a": 10.253, "c": 6.111}, "sites": [["La", "6c", 0.139, 0.3759, 0], ["Mg", "2a", 0, 0, 0.2898], ["Al", "2b", "1/3", "2/3", 0.4203], ["S", "2b", "1/3", "2/3", 0.7837], ["S", "6c", 0.0882, 0.234, 0.5463], ["S", "6c", 0.1032, 0.5836, 0.2743]], "relaxed_in": "r²SCAN", "starting_structure": "a calculated one from the Materials Project"}, "values": {"band_gap_eV": 3.36, "gap_type": "indirect", "valence_top_at": "Γ", "conduction_bottom_at": "K", "least_direct_gap_eV": 3.63, "least_direct_gap_at": "near k = (0.25, 0.25, 0)", "band_gap_with_spin_orbit_eV": 3.32}, "ground_state": {"method": "r²SCAN", "program": "dft", "energy_above_hull_meV_per_atom": 0, "band_gap_eV": 2.77, "magnetic_order": "none"}, "notes_on_the_results": {"notes": ["The gap with spin–orbit coupling is HSE06's, less the 0.04 eV that the coupling takes from the gap in r²SCAN on this structure."]}, "run_times": {"this_property": ["HSE06 single point with band energies (24 atoms, 36 k-points, bands at 1 k-point): 2.7 min on 32 vCPUs (AMD EPYC).", "r²SCAN+SOC single point with band energies (24 atoms, 36 k-points, with a search for the band edges): 14 min on 16 vCPUs (AMD EPYC).", "Together these used 5.0 vCPU-hours.", "Of these, the runs added for a study of the band edges with spin–orbit coupling used 3.6 vCPU-hours."]}}